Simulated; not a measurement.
{"formula": "GdCBr", "space_group": "C2/m", "property": "electric field gradients and quadrupole couplings", "method": {"name": "r²SCAN+rVV10", "program": "dft", "known_error": "In our tests on 74 crystals, none a known magnet or with a U, 83 quadrupole couplings lay typically 10% from the measured ones, but small ones can be far off, and in four salts with nearly degenerate d orbitals Fe's Mössbauer splittings were mostly 1.6 to 3 times too large."}, "notes": ["The gradients are for atoms at rest. Vzz is the tensor's principal value of largest size. A coupling is the size of eQVzz/h, for the isotope's tabulated quadrupole moment Q (Stone, IAEA, INDC(NDS)-0833, 2021).", "Spin–orbit coupling is left out, which can move the gradients at and beside Gd. In our tests it moved some heavy elements' by next to nothing, and Bi's in Bi₂Se₃ by over half.", "The gradient at Gd is less sure than the known error says: in our tests on three metals, Gd's was 0.4 to 1.6 times the measured one.", "The gradients are those of the magnetic state, whose order, uneven filling of the orbitals or slight distortion can give a site a gradient or an asymmetry that the structure's symmetry forbids. Where it makes a site's atoms differ, the largest is given. An NQR line leaves out the hyperfine field of that order, which would split it.", "The remaining notes are on the crystal's structure and ground state.", "Without a U, r²SCAN+rVV10 can turn an insulating oxide or halide with moments into a metal."], "caution": "Some of these results are doubtful; see the notes after them.", "values": {"sites": {"Gd": {"Vzz_1e21_V_per_m2": -12.9, "asymmetry": 0.16, "isotope": "155Gd", "quadrupole_coupling_size_MHz": 396, "highest_NQR_line_MHz": 199}, "C": {"Vzz_1e21_V_per_m2": -4.79, "asymmetry": 0.1}, "Br": {"Vzz_1e21_V_per_m2": 2.97, "asymmetry": 0.01, "Vzz_axis": "at 41° to its shortest bond (to Gd)", "isotope": "79Br", "quadrupole_coupling_size_MHz": 22.2, "highest_NQR_line_MHz": 11.1}}}, "structure": {"cell": {"a": 7.033, "b": 3.83, "c": 9.888, "beta": 94.62}, "sites": [["Gd", "4i", 0.144, 0, 0.1496], ["C", "4i", 0.4257, 0, 0.0373], ["Br", "4i", 0.1761, 0, 0.6598]], "relaxed_in": "r²SCAN+rVV10", "starting_structure": "a calculated one from the Materials Project"}, "ground_state": {"method": "r²SCAN+rVV10", "program": "dft", "energy_above_hull_meV_per_atom": 0, "magnetic_order": "antiferromagnetic"}, "notes_on_the_results": {"notes": ["By Löwdin's projections, Br's p orbital along the axis of Vzz holds 1.77 electrons, and the two across it 1.79 each on average. These counts move charge from anions to cations, so they compare only between sites with like neighbours, and to about 0.03 electron. In our tests an imbalance of under 0.2 electron followed the gradient poorly.", "At Gd and C, a coarser mesh of k-points may change the gradient by up to a quarter, or by 0.04 × 10²¹ V/m² where it is small.", "The remaining notes are on the crystal's structure and ground state.", "r²SCAN+rVV10 can choose the wrong magnetic order in a metal."]}, "run_times": {"this_property": ["r²SCAN+rVV10 single point with electric field gradients, 2 runs (12 atoms, spin-polarised): 37 s (336 k-points) and 70 s (700 k-points) on 16 vCPUs (AMD EPYC).", "r²SCAN+rVV10 single point (12 atoms, 392 k-points, spin-polarised): 59 s on 16 vCPUs (AMD EPYC).", "Together these used 44 vCPU-minutes."]}}